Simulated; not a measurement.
{"formula": "CsAg5Te3", "space_group": "P4_2/mnm", "property": "point defect", "of": {"defect": "Sr on Ag's site", "site": ["Ag", "4g", 0.1802, 0.8198, 0]}, "method": {"name": "DD-RSH-CAM supercell at one k-point, with the atoms held where r²SCAN+rVV10 left them after a search in PBEsol, and corrected for its size", "program": "VASP 6.6.1, with our DFT code for the band gap and the permittivities, and pydefect 0.10.1 for the correction", "known_error": "Seventeen donors' levels were 0.19 eV from measured ones on average, but the six deeper than 0.1 eV were 0.4 off and the worst 1.7."}, "notes": ["Those differ slightly, which adds to the error of any difference between the runs, and can by itself fail a check.", "Only the nearest neighbours are listed, so longer bonds may be left out.", "A shallow level's depth isn't the hybrid's own, since the model takes its mass and permittivity from the study in r²SCAN.", "The remaining notes are on the crystal's structure and ground state.", "The ground state's band edges weren't searched for again with spin–orbit coupling, so its gap with that may be too wide. The ground state's two gaps alone don't show whether spin–orbit coupling has inverted the bands.", "r²SCAN+rVV10 puts Cu's and Ag's filled d levels too high, so such a compound's gap is typically 0.6 to 1.1 eV too narrow, and can close."], "caution": "Some of these results are doubtful; see the notes after them.", "structure": {"cell": {"a": 14.619, "c": 4.547}, "sites": [["Cs", "4f", 0.1114, 0.1114, 0], ["Ag", "4g", 0.1802, 0.8198, 0], ["Ag", "8i", 0.0143, 0.3977, 0], ["Ag", "8i", 0.211, 0.415, 0], ["Te", "4f", 0.3998, 0.3998, 0], ["Te", "8i", 0.1765, 0.6146, 0]], "relaxed_in": "r²SCAN+rVV10", "starting_structure": "a measured one from the Crystallography Open Database"}, "values": {"host_band_gap_eV": 0.68, "stable_charges": [1, 0], "transition_levels": [{"charges": "+1/0", "above_valence_band_eV": 0.67, "below_conduction_band_eV": 0.01, "kind": "shallow donor"}]}, "ground_state": {"method": "r²SCAN+rVV10", "program": "our DFT code", "energy_above_hull_meV_per_atom": 0, "magnetic_order": "none"}, "notes_on_the_results": {"notes": ["Charges from +1 to −1 were calculated, in a supercell of 108 atoms whose images lie 13.6 Å apart. There, at one mean-value k-point, away from Γ, VASP relaxed ten defect structures with PBEsol, and then, with r²SCAN+rVV10, the best at each charge that the defect held. A relaxation stops, often at its first step in the second functional, once it is predicted to gain under 4 meV more in the first or 8 meV in the second, and that gain is counted. One that runs out of steps may have up to 50 meV left. The size correction (after Kumagai and Oba) uses a static permittivity taken as 15.7 to 19.2 by axis. In our DFT code's perturbation theory with r²SCAN a polar vibration is too near zero in frequency to fix the permittivity, and that vibration is taken as real and very soft. That functional gives this crystal a direct gap of only 0.20 eV, so the permittivity is a rough one, from a coarse k-mesh that avoids the points of high symmetry. Of three sites it is on the one that is lowest at a charge of +1, by 0.07 and 0.31 eV in PBEsol. Its other charges were started only there, and on another site its levels may differ.", "VASP then ran DD-RSH-CAM on two of the defect's structures and on the perfect cell, with the atoms held. Those are the states that were stable in r²SCAN or might become so, and the hybrid hasn't tested any other charge. The valence-band top is the perfect cell's highest level, moved by r²SCAN's step from its k-point to the true top, and the gap of 0.7 eV is DD-RSH-CAM's by our DFT code. These values leave out spin–orbit coupling, which narrows the ground state's gap by 0.09 eV. DD-RSH-CAM's share of exact exchange falls from 100% at short range to 10% at long range, which is the inverse of the crystal's electronic permittivity, and is half way between at 0.4 Å.", "As the Fermi level rises through the gap, the defect's charge goes from +1 to 0. (+1/0) is shallow: no deeper state of its electron was found, and a hydrogen-like model with a calculated band mass of 0.24 free-electron masses binds it by roughly 0.011 eV. No negative state was found to be stable in the gap.", "Counting from the valence-band top, the study from r²SCAN+rVV10's energies, in HSE06's gap of 0.5 eV, has (+1/0) shallow, about 0.011 eV from the conduction-band bottom by a hydrogen-like model.", "At a charge of +1, it has 4 Te at 3.08 to 3.13 Å and 4 Ag at 3.45 Å, where Ag had 4 Te at 2.81 to 3.00 Å and 4 Ag at 3.10 Å, and lies 0.3 Å off the site.", "In DD-RSH-CAM some of the charge is in a band at a charge of 0, so that state is left out.", "At a charge of −1 the extra electrons spread widely from each of the search's usual starting structures that settled in PBEsol, whose conduction band lies too low. So three distorted starting structures were relaxed again at a k-point where that band lies 0.33 eV higher. None gave a settled structure with those electrons localised in the gap. A DX centre isn't ruled out.", "These further numbers aren't settled. A state at a charge of 0 isn't counted, since some of the charge is in a band. If it is counted, then by DD-RSH-CAM's own states, at +1 and 0, (+1/0) lies 0.18 eV inside the conduction band. The energy of so spread an electron depends on the cell. At its one k-point, the perfect crystal's lowest empty level lies 0.32 eV above the conduction-band bottom, and the electron gains up to 0.13 eV by exchange with itself."]}, "run_times": {"this_property": ["Our DFT code, r²SCAN DFPT permittivity and Born charges with their ground state (36 atoms, 40 k-points, further k-points of its own for the field's response): 9.1 min on 16 vCPUs (AMD EPYC).", "Our DFT code, RPA@r²SCAN dielectric matrix at one q-point with its ground state (36 atoms, 2 k-points, 4,054 empty bands, 100 eV screening cutoff): 9.6 min on 16 vCPUs (AMD EPYC).", "Our DFT code, DD-RSH-CAM single point, 2 runs (36 atoms, 6 k-points): 3.3 to 4.2 min each on 32 vCPUs (AMD EPYC).", "Our DFT code, DD-RSH-CAM's screened stand-in single point with band energies (36 atoms, 6 k-points, bands at 3 k-points): 5.2 min on 32 vCPUs (AMD EPYC).", "Our DFT code, r²SCAN single point (36 atoms, 12 k-points): 41 s on 4 vCPUs (AMD EPYC).", "Our DFT code, r²SCAN single point (36 atoms, 40 k-points): 25 s on 16 vCPUs (AMD EPYC).", "Our DFT code, r²SCAN single point with band energies, 2 runs (36 atoms, 32 k-points): 27 s (bands at 3 k-points) and 40 s (bands at 33 k-points) on 16 vCPUs.", "Our DFT code, HSE06 single point, 2 runs (36 atoms, 6 k-points): 3.0 to 3.5 min each on 32 vCPUs (Intel Xeon).", "Our DFT code, HSE06 single point with band energies (36 atoms, 6 k-points, bands at 3 k-points): 6.0 min on 32 vCPUs (Intel Xeon).", "Our DFT code, r²SCAN single point with band energies (36 atoms, 20 k-points, bands at 4 k-points): 49 s on 16 vCPUs (Intel Xeon).", "Our DFT code, r²SCAN DFPT permittivity and Born charges with their ground state (36 atoms, 12 k-points): 21 min on 16 vCPUs (AMD EPYC).", "Our DFT code, r²SCAN DFPT Γ-point phonons with their ground state (36 atoms, 12 k-points): 8.6 h on 16 vCPUs (Intel Xeon).", "pydefect, finite-size charge corrections, 10 runs: 2 to 3 s each on 4 vCPUs, summing to 23 s.", "Its runs, timed or not, include those on the perfect crystal, and the semilocal search for the defect's structures."]}}